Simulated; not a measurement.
{"formula": "SrLaPd2In4", "space_group": "Amm2", "property": "orbital make-up of the electronic states", "method": {"name": "r²SCAN, with Löwdin's projections of the states", "program": "our DFT code", "known_error": "In our tests on 61 crystals, our DFT code and VASP agreed within 0.05 eV on a centre and 1 point on a share nine times in ten, but another choice of orbitals often changes a share by 10 to 60% of itself, and typically moves a centre by 0.1 eV, or by 0.3 for an early metal's d and 0.7 for a metal's p."}, "notes": ["Our DFT code projects the states on free atoms' orbitals, made orthogonal by Löwdin's method, and our own script averages over energy, so counts and shares are approximate.", "A shell's centre is the mean energy of the middle 80% of its filled states, over all its element's atoms, and its marks are the means around their 10% and 90% points. Its count includes its share of the bonds, so a formally empty shell has one too.", "Energies are from the Fermi level, and states are counted down to −12 eV, or −17 for La 5d, In 5s and In 5p. A shell may have gaps between its marks, so its centre is a mean and needn't be a level. Weight in a distant band can pull a mark far out, and the centre too.", "Densities of states are of both spins, and are converged to about 5%, except beside narrow peaks and in dips. Those at the Fermi level are averaged over about 0.1 eV, so beside a steep edge they take in its tail.", "The rest of the states lies in shells that aren't named, such as most elements' outer s, or in no orbital, as between the atoms. Most metals' empty p shells aren't projected on, so their neighbours' counts and shares take in part of that weight.", "The empty d shell of Sr is projected on for the shares, and not for the counts.", "The d shells of Sr and La are wide enough to take in part of the neighbours' states, so their weight in the filled states and at the Fermi level can be too high.", "The f shell of La is empty in the free atom, so its count is mixed in from other states, and its weight in the filled states and at the Fermi level depends much on the projection.", "These states are calculated without spin–orbit coupling, which would split In 5p."], "values": {"filled_shells": {"La 5d": {"electrons_per_atom": 2.1, "centre_eV": -2.42, "lower_mark_eV": -6.1, "upper_mark_eV": -0.3}, "La 4f": {"electrons_per_atom": 0.2, "centre_eV": -1.72, "lower_mark_eV": -4.1, "upper_mark_eV": -0.2}, "Pd 4d": {"electrons_per_atom": 9.3, "centre_eV": -3.28, "lower_mark_eV": -4.2, "upper_mark_eV": -2.2}, "In 5s": {"electrons_per_atom": 1.2, "centre_eV": -5.75, "lower_mark_eV": -7.8, "upper_mark_eV": -1.7}, "In 5p": {"electrons_per_atom": 2.2, "centre_eV": -2.56, "lower_mark_eV": -6.1, "upper_mark_eV": -0.5}}, "states_at_the_fermi_level_per_eV_per_atom": 0.5, "mean_states_per_eV_per_atom_in_ranges_from_the_fermi_level": {"−1.5 to 0 eV": 0.48, "−0.3 to 0 eV": 0.47, "0 to 0.3 eV": 0.58, "0 to 1.5 eV": 0.51}, "shares_at_the_fermi_level_percent": {"In 5p": 44, "La 5d": 22, "Sr 4d": 9, "In 5s": 8, "Pd 4d": 7, "La 4f": 2, "the rest": 8}, "states_at_the_fermi_level_per_eV_per_atom_of_its_element": {"Sr 4d": 0.36, "La 5d": 0.9, "La 4f": 0.079, "Pd 4d": 0.14, "In 5s": 0.076, "In 5p": 0.45}}, "structure": {"cell": {"a": 7.784, "b": 4.603, "c": 10.806}, "sites": [["Sr", "2a", 0, 0, 0], ["La", "2b", 0.5, 0, 0.134], ["Pd", "2a", 0, 0, 0.2805], ["Pd", "2b", 0.5, 0, 0.8547], ["In", "4c", 0.1973, 0, 0.714], ["In", "4c", 0.3028, 0, 0.4198]], "relaxed_in": "r²SCAN", "starting_structure": "a calculated one from the Open Quantum Materials Database"}, "ground_state": {"method": "r²SCAN", "program": "our DFT code", "energy_above_hull_meV_per_atom": 10, "magnetic_order": "none"}, "notes_on_the_results": {"notes": ["Within 1.5 eV of the Fermi level the density of states, per eV and atom and averaged over about 0.1 eV, is highest (0.96) at the upper end of that range. Within 1.5 eV of the Fermi level it is lowest (0.30) at +0.65 eV."]}, "run_times": {"this_property": ["Our DFT code, r²SCAN single point with density of states, 2 runs (8 atoms, 405 k-points, 2,304-point k-mesh for the density of states): 48 to 52 s each on 16 vCPUs (AMD EPYC).", "Of these, the runs added for the analysis of the shells (methods run: r²SCAN) used 14 vCPU-minutes.", "Of these, the runs added for the analysis of the Fermi level (methods run: r²SCAN) used 13 vCPU-minutes.", "A calculation may also rest on runs that weren't added for it."]}}